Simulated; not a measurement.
{"material": "amorphous SiO₂/largely crystalline HfO₂ with an oxide layer of 75% Ta and 25% In", "family": "dipole layers between amorphous silica and largely crystalline hafnia", "design": {"dopant": "In", "codopant": "Ta", "share": 75}, "added_cations_1e14_per_cm2": {"In": 1.81, "Ta": 5.44}, "method": "Learned potentials made this structure. NEP89 quenched the two films, and PET-MAD relaxed them, and then, with every mass set to 25 u, melted the middle of the stack at 5000 K, held it at 3200 K for 4.5 ps, cooled it to 1400 K in 9 ps and then to 100 K, and relaxed it. r²SCAN at 500 eV (PAW, Γ point, dipole correction) then relaxed it for up to 12 steps, towards 0.12 eV/Å. Atoms tagged 0 stayed where the potentials put them, and those tagged 2 moved as one body. The undoped stacks' and crystalline oxides' values were calculated beforehand in the DFT code, with the same PAW files. A threshold shift is the vacuum step of a blank, which is the same stack with a layer of HfO₂, less this stack's.", "check_against_measurements": "This method missed its check: for six elements, differences between mean shifts were 0.32 V off, where 0.25 was allowed and predicting no change gives 0.44. That supports a large change's direction, and not its size. The other quantities are unchecked. No measured shift was compared for In.", "limits": "There is no silicon channel, gate metal or fixed charge, and the layer was put at the interface by hand. The potentials have no explicit long-range electrostatics. PET-MAD's energies favour large dipoles more than r²SCAN's do, so it probably exaggerates differences between layers. The slab's free faces can set its gap. The melt's height is fixed by an assumed volume for each oxide, which the added thickness mostly repeats.", "note": "This is one small glass. Its step scatters from glass to glass by 0.6 to 1.2 V, depending on the layer, so only the mean of many is a prediction. A state's shares are as the DFT code divides it among the atoms, and another division would give other shares.", "zero_of_the_shifts": "The blank only adds HfO₂ to HfO₂, which should shift nothing, yet its vacuum step lies 0.26 ± 0.05 V from that of the stack with no layer, for an unknown cause. So the zero of these shifts is unsure by about that much, and those from the blank were mostly more negative than the measured ones. This layer's mean shift is negative from the blank and positive from the stack with no layer, so the calculation doesn't show which way it moves a threshold.", "threshold_shift_of_all_cells_V": {"mean": -0.148, "standard_error": 0.063, "cells": 125, "mean_from_the_stack_with_no_layer": 0.108}, "r2SCAN": {"vacuum_step_hafnia_less_silica_eV": -1.624, "slab_gap_eV": 3.812, "highest_filled_state_shares": {"O": 0.94, "Si": 0.0, "Hf": 0.06, "Ta": 0.0, "In": 0.0}, "lowest_empty_state_shares": {"O": 0.5, "Si": 0.04, "Hf": 0.05, "Ta": 0.05, "In": 0.36}, "threshold_shift_V": -0.051, "largest_force_left_eV_per_angstrom": 0.118, "dopants": {"In": {"effective_coordination_number": 4.57, "oxygen_bond_angstrom": 2.122, "share_of_its_oxygens_on_Si": 0.56, "share_of_its_oxygens_on_Hf": 0.44}, "Ta": {"effective_coordination_number": 4.59, "oxygen_bond_angstrom": 1.918, "share_of_its_oxygens_on_Si": 0.15, "share_of_its_oxygens_on_Hf": 0.78}}, "Si_O_Si_bridges": 44, "oxygens_on_one_Si": 8, "O_O_bonds": 0}, "structure_from_the_learned_potentials": {"cell_angstrom": [10.5, 10.5, 30.0], "elements": "O O O Si O O O Si Si Si O O O O Si O O O O O O O O O O Si Si O O O Si Si O Si O O Si O O O Si Si Si O Si O O Si O O O O O O O O Si O Si O O Si Si O Si O Si Si O Si O O O Hf O O Hf O O Hf O O O Hf O O Hf Hf Hf O O Hf Hf O O O Hf Hf O O O O O O O Hf O Hf Hf Hf O O O O O O O Hf O O Hf O O Hf O Hf O O O Hf Hf O Hf O O O O O O O O Hf Hf O O O O Ta O Ta O O O Ta O O O O O O Ta Ta O In O O Ta O O In", "tags": "10011101101011011000001010011010111000100000101001110010001011000011011122122111111212222111221121222212211112121222111122112111111121211222212111111111111111111111111111", "positions_angstrom": [[6.688, 9.173, 12.628], [8.244, 7.063, 5.387], [1.873, 1.411, 7.206], [2.601, 5.208, 11.551], [1.132, 5.313, 12.31], [2.487, 6.339, 10.371], [1.326, 9.439, 7.475], [7.59, 5.331, 11.547], [9.61, 2.624, 9.768], [7.905, 9.722, 8.682], [6.32, 1.144, 11.696], [9.821, 8.393, 6.665], [9.032, 5.768, 12.115], [4.105, 2.546, 14.11], [4.308, 3.884, 6.595], [3.302, 0.943, 11.97], [5.591, 3.227, 10.267], [9.495, 9.501, 9.012], [7.973, 9.884, 5.471], [5.726, 4.216, 5.872], [7.394, 2.097, 5.739], [3.8, 10.243, 7.7], [0.078, 2.194, 10.974], [7.485, 3.846, 7.788], [7.48, 5.615, 9.904], [7.238, 3.66, 6.175], [0.405, 1.994, 6.955], [3.014, 3.892, 10.612], [7.352, 3.718, 11.908], [1.698, 5.361, 7.942], [0.906, 9.139, 12.99], [2.68, 9.256, 8.323], [3.752, 5.346, 12.653], [3.183, 9.972, 11.269], [8.111, 2.052, 10.059], [7.784, 0.582, 7.801], [1.443, 4.853, 6.411], [3.001, 4.612, 5.901], [2.314, 5.174, 16.083], [8.394, 4.509, 5.397], [8.338, 4.94, 8.646], [3.43, 1.327, 7.596], [1.965, 6.646, 8.881], [0.536, 7.417, 8.938], [6.224, 10.03, 11.376], [4.382, 4.26, 8.199], [9.488, 4.22, 9.57], [0.031, 8.687, 8.068], [7.431, 8.528, 7.644], [2.412, 9.799, 9.85], [2.4, 9.048, 12.338], [0.992, 9.149, 14.603], [0.649, 3.451, 6.318], [0.347, 5.81, 5.608], [7.067, 9.747, 10.023], [4.195, 2.248, 6.508], [9.213, 5.822, 5.923], [9.158, 5.789, 7.55], [6.844, 2.485, 10.957], [9.852, 1.128, 6.075], [0.226, 0.045, 12.503], [2.953, 1.578, 13.425], [8.248, 0.815, 6.247], [3.086, 7.684, 8.262], [8.273, 8.459, 6.228], [10.147, 2.132, 8.351], [10.4, 6.259, 12.84], [4.15, 3.384, 9.567], [3.798, 1.894, 9.068], [0.18, 1.674, 12.506], [3.462, 6.183, 18.621], [6.383, 5.954, 12.461], [9.212, 1.008, 22.338], [5.288, 9.845, 23.038], [7.868, 5.505, 16.674], [4.014, 2.702, 24.236], [5.487, 6.165, 22.726], [1.967, 2.379, 16.364], [9.616, 7.799, 21.93], [0.114, 4.219, 19.953], [8.865, 5.468, 19.734], [8.406, 9.583, 20.898], [10.005, 3.969, 15.718], [2.908, 7.728, 23.982], [2.924, 8.524, 19.53], [1.12, 4.378, 22.543], [5.381, 2.632, 22.696], [7.841, 0.965, 23.874], [0.45, 6.374, 22.526], [9.138, 7.627, 16.741], [6.097, 4.556, 18.708], [3.064, 10.253, 20.562], [2.667, 4.381, 23.845], [3.468, 9.682, 24.431], [9.085, 4.03, 22.055], [7.352, 6.738, 21.663], [0.049, 2.576, 22.803], [0.62, 1.08, 19.036], [6.087, 8.113, 23.527], [6.936, 5.953, 24.223], [3.874, 4.285, 22.2], [6.402, 4.351, 22.319], [2.146, 7.902, 16.893], [8.802, 9.486, 23.836], [1.213, 8.323, 23.073], [8.655, 7.6, 20.066], [8.007, 2.701, 20.221], [7.529, 0.952, 17.303], [6.366, 4.004, 16.799], [8.062, 7.587, 23.397], [5.178, 5.983, 20.58], [9.21, 2.635, 24.355], [2.883, 0.502, 14.663], [1.536, 2.711, 24.408], [1.638, 6.136, 24.287], [1.192, 0.719, 22.867], [0.342, 2.381, 20.749], [4.881, 7.664, 19.433], [8.71, 0.971, 15.637], [2.139, 4.098, 19.464], [10.299, 9.815, 22.274], [3.941, 7.755, 22.324], [2.66, 1.1, 19.293], [3.868, 1.71, 16.209], [6.225, 0.022, 24.613], [4.148, 4.311, 19.741], [4.981, 9.428, 20.744], [3.851, 3.45, 17.695], [7.052, 3.52, 14.684], [1.503, 7.207, 18.852], [7.225, 4.485, 20.394], [0.928, 6.125, 20.556], [7.974, 4.279, 23.721], [0.924, 10.133, 20.576], [6.505, 0.904, 22.309], [10.281, 8.091, 19.102], [7.028, 9.622, 16.701], [6.735, 2.718, 24.204], [9.366, 6.011, 23.733], [3.891, 0.906, 22.36], [4.093, 5.993, 24.245], [3.782, 6.57, 16.211], [2.767, 1.101, 24.006], [5.315, 2.94, 20.607], [3.637, 10.389, 16.909], [5.082, 5.075, 15.6], [5.804, 1.956, 16.648], [7.742, 0.813, 20.34], [6.462, 0.592, 19.11], [1.933, 3.907, 17.397], [6.814, 7.388, 15.072], [0.12, 7.827, 12.472], [10.165, 6.238, 14.471], [8.74, 2.732, 15.07], [0.455, 5.576, 17.813], [3.941, 7.678, 14.634], [7.008, 7.768, 18.971], [9.446, 2.28, 13.35], [4.709, 9.515, 11.036], [5.223, 7.508, 17.367], [7.176, 7.809, 16.786], [9.694, 5.855, 16.277], [0.878, 10.439, 17.306], [5.597, 7.698, 13.444], [0.277, 3.0, 18.288], [9.019, 0.708, 18.86], [2.037, 9.656, 16.136], [1.519, 2.289, 13.201], [8.055, 2.923, 17.071], [5.298, 4.342, 13.602]]}, "structure_after_r2SCAN": {"cell_angstrom": [10.5, 10.5, 30.0], "elements": "O O O Si O O O Si Si Si O O O O Si O O O O O O O O O O Si Si O O O Si Si O Si O O Si O O O Si Si Si O Si O O Si O O O O O O O O Si O Si O O Si Si O Si O Si Si O Si O O O Hf O O Hf O O Hf O O O Hf O O Hf Hf Hf O O Hf Hf O O O Hf Hf O O O O O O O Hf O Hf Hf Hf O O O O O O O Hf O O Hf O O Hf O Hf O O O Hf Hf O Hf O O O O O O O O Hf Hf O O O O Ta O Ta O O O Ta O O O O O O Ta Ta O In O O Ta O O In", "tags": "10011101101011011000001010011010111000100000101001110010001011000011011122122111111212222111221121222212211112121222111122112111111121211222212111111111111111111111111111", "positions_angstrom": [[6.736, 9.237, 12.655], [8.244, 7.063, 5.387], [1.873, 1.411, 7.206], [2.599, 5.183, 11.515], [1.099, 5.26, 12.196], [2.515, 6.331, 10.355], [1.326, 9.439, 7.475], [7.562, 5.376, 11.478], [9.654, 2.644, 9.765], [7.905, 9.722, 8.682], [6.329, 1.166, 11.678], [9.821, 8.393, 6.665], [9.002, 5.797, 12.049], [4.202, 2.481, 13.996], [4.308, 3.884, 6.595], [3.356, 0.937, 11.848], [5.611, 3.222, 10.236], [9.495, 9.501, 9.012], [7.973, 9.884, 5.471], [5.726, 4.216, 5.872], [7.394, 2.097, 5.739], [3.8, 10.243, 7.7], [0.23, 2.204, 10.867], [7.485, 3.846, 7.788], [7.458, 5.65, 9.846], [7.238, 3.66, 6.175], [0.405, 1.994, 6.955], [3.026, 3.876, 10.588], [7.319, 3.765, 11.873], [1.698, 5.361, 7.942], [0.953, 9.094, 12.842], [2.68, 9.256, 8.323], [3.724, 5.299, 12.645], [3.244, 9.944, 11.218], [8.171, 2.056, 10.102], [7.784, 0.582, 7.801], [1.443, 4.853, 6.411], [3.001, 4.612, 5.901], [2.461, 5.026, 15.856], [8.394, 4.509, 5.397], [8.338, 4.94, 8.646], [3.43, 1.327, 7.596], [1.965, 6.646, 8.881], [0.536, 7.417, 8.938], [6.261, 10.051, 11.383], [4.382, 4.26, 8.199], [9.485, 4.237, 9.584], [0.031, 8.687, 8.068], [7.431, 8.528, 7.644], [2.426, 9.803, 9.834], [2.475, 8.998, 12.268], [1.032, 9.062, 14.449], [0.649, 3.451, 6.318], [0.347, 5.81, 5.608], [7.093, 9.756, 10.033], [4.195, 2.248, 6.508], [9.213, 5.822, 5.923], [9.158, 5.789, 7.55], [6.867, 2.495, 10.936], [9.852, 1.128, 6.075], [0.308, 0.009, 12.346], [3.043, 1.525, 13.325], [8.248, 0.815, 6.247], [3.086, 7.684, 8.262], [8.273, 8.459, 6.228], [10.147, 2.132, 8.351], [10.408, 6.254, 12.706], [4.163, 3.376, 9.553], [3.798, 1.894, 9.068], [0.285, 1.636, 12.379], [3.634, 6.033, 18.386], [6.325, 6.001, 12.324], [9.4, 0.835, 22.065], [5.476, 9.672, 22.765], [7.989, 5.374, 16.472], [4.203, 2.529, 23.963], [5.676, 5.992, 22.453], [2.113, 2.195, 16.181], [9.805, 7.626, 21.656], [0.268, 4.053, 19.703], [9.027, 5.309, 19.459], [8.588, 9.414, 20.648], [10.152, 3.892, 15.5], [3.096, 7.555, 23.709], [3.101, 8.385, 19.292], [1.308, 4.205, 22.27], [5.57, 2.459, 22.423], [8.03, 0.792, 23.601], [0.638, 6.201, 22.253], [9.244, 7.504, 16.649], [6.25, 4.415, 18.466], [3.245, 10.126, 20.288], [2.856, 4.208, 23.572], [3.657, 9.51, 24.158], [9.291, 3.874, 21.788], [7.54, 6.567, 21.393], [0.238, 2.403, 22.53], [0.798, 0.924, 18.764], [6.275, 7.94, 23.254], [7.124, 5.78, 23.95], [4.062, 4.112, 21.927], [6.59, 4.178, 22.046], [2.238, 7.708, 16.7], [8.99, 9.313, 23.563], [1.402, 8.15, 22.8], [8.834, 7.431, 19.797], [8.179, 2.539, 19.975], [7.705, 0.806, 17.051], [6.481, 3.861, 16.564], [8.251, 7.414, 23.124], [5.354, 5.813, 20.334], [9.399, 2.462, 24.082], [3.037, 0.37, 14.483], [1.725, 2.538, 24.135], [1.826, 5.964, 24.014], [1.38, 0.546, 22.594], [0.527, 2.208, 20.483], [5.052, 7.517, 19.229], [8.879, 0.87, 15.397], [2.3, 3.934, 19.201], [10.487, 9.642, 22.001], [4.13, 7.582, 22.051], [2.848, 0.978, 19.02], [4.023, 1.523, 16.064], [6.414, -0.151, 24.34], [4.308, 4.147, 19.499], [5.169, 9.284, 20.499], [4.025, 3.312, 17.446], [7.165, 3.42, 14.508], [1.672, 7.058, 18.639], [7.384, 4.318, 20.119], [1.099, 5.941, 20.304], [8.162, 4.106, 23.448], [1.116, 10.0, 20.305], [6.693, 0.731, 22.036], [10.486, 7.972, 18.908], [7.152, 9.5, 16.426], [6.924, 2.545, 23.931], [9.554, 5.838, 23.46], [4.08, 0.733, 22.087], [4.281, 5.82, 23.972], [3.901, 6.448, 16.058], [2.955, 0.928, 23.733], [5.489, 2.768, 20.338], [3.818, 10.182, 16.702], [5.214, 5.005, 15.41], [5.967, 1.799, 16.425], [7.926, 0.641, 20.075], [6.637, 0.438, 18.855], [2.08, 3.757, 17.156], [6.92, 7.244, 14.874], [0.157, 7.803, 12.289], [10.25, 6.241, 14.336], [8.861, 2.655, 14.888], [0.61, 5.426, 17.611], [3.974, 7.747, 14.598], [7.16, 7.651, 18.754], [9.502, 2.243, 13.136], [4.769, 9.472, 11.023], [5.359, 7.398, 17.177], [7.298, 7.693, 16.583], [9.812, 5.747, 16.113], [1.081, 10.258, 17.077], [5.617, 7.727, 13.368], [0.414, 2.853, 18.044], [9.202, 0.546, 18.597], [2.221, 9.455, 15.902], [1.592, 2.218, 13.158], [8.194, 2.795, 16.863], [5.357, 4.28, 13.429]]}, "run_times": ["melt and quench of 2 cells with the learned potential PET-MAD, 64 runs (170 atoms): 2,376 to 5,275 s each on 4 vCPUs (AMD EPYC, Intel Xeon).", "r²SCAN relaxation, 128 runs (170 atoms): 103 to 959 s each on 16 vCPUs (AMD EPYC, Intel Xeon).", "HSE06 single point, 4 runs (170 atoms): 453 to 756 s each on 16 vCPUs (AMD EPYC, Intel Xeon)."]}